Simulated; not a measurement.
{"formula": "KBiSnI6", "space_group": "P312", "property": "electric field gradients and quadrupole couplings", "method": {"name": "r²SCAN+rVV10", "program": "dft", "known_error": "In our tests on 74 crystals, 83 quadrupole couplings of various elements lay typically 10% from the measured ones, and within 25% four times in five, though small ones can be far off."}, "notes": ["The gradients are for atoms at rest. Vzz is the tensor's principal value of largest size. A coupling is the size of eQVzz/h, for the isotope's tabulated quadrupole moment Q (Stone, IAEA, INDC(NDS)-0833, 2021, and for Bi arXiv:2503.19488). The gradients are calculated with harder PAW data than usual, which can change the gradients at elements other than Bi by about a tenth.", "Spin–orbit coupling is left out, which can move the gradients at and beside Bi, Sn and I. In our tests it moved some heavy elements' by next to nothing, and Bi's in Bi₂Se₃ by over half.", "The remaining notes are on the crystal's structure and ground state.", "Without spin–orbit coupling, the gap in r²SCAN+rVV10 of a compound of Pb, Bi or Po can be far wider than the real one, as it is in PbTe and Bi₂Te₃.", "With spin–orbit coupling a gap in r²SCAN+rVV10 is usually too narrow, so it needn't be nearer the real one than the gap without."], "structure": {"cell": {"a": 7.944, "c": 7.432}, "sites": [["K", "1a", 0, 0, 0], ["Bi", "1d", "1/3", "2/3", 0.5], ["Sn", "1f", "2/3", "1/3", 0.5], ["I", "6l", 0.0076, 0.368, 0.2535]], "relaxed_in": "r²SCAN+rVV10", "starting_structure": "a calculated one from the Alexandria database"}, "values": {"sites": {"K": {"Vzz_1e21_V_per_m2": -0.102, "asymmetry": 0.0, "isotope": "39K", "quadrupole_coupling_size_MHz": 0.149, "highest_NQR_line_MHz": 0.074}, "Bi": {"Vzz_1e21_V_per_m2": 0.43, "asymmetry": 0.0, "Vzz_axis": "along c", "isotope": "209Bi", "quadrupole_coupling_size_MHz": 4.36, "highest_NQR_line_MHz": 0.727}, "Sn": {"Vzz_1e21_V_per_m2": 0.077, "asymmetry": 0.0}, "I": {"Vzz_1e21_V_per_m2": -31.4, "asymmetry": 0.78, "isotope": "127I", "quadrupole_coupling_size_MHz": 522, "highest_NQR_line_MHz": 143}}}, "ground_state": {"method": "r²SCAN+rVV10", "program": "dft", "energy_above_hull_meV_per_atom": 32, "magnetic_order": "none"}, "notes_on_the_results": {"notes": ["By Löwdin's projections, Bi's p orbital along the axis of Vzz holds 0.75 electrons, and the two across it 0.76 each on average. These counts move charge from anions to cations, so they compare only between sites with like neighbours, and to about 0.03 electron. In our tests an imbalance of under 0.2 electron followed the gradient poorly."]}, "run_times": {"this_property": ["r²SCAN+rVV10 single point with electric field gradients (9 atoms, 5×5×5 k-mesh, 800 eV cutoff): 96 s on 4 vCPUs (Intel Xeon).", "r²SCAN+rVV10 single point (9 atoms, 5×5×5 k-mesh): 53 s on 4 vCPUs (Intel Xeon).", "Together these used 9.9 vCPU-minutes."]}}